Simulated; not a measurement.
{"formula": "Ba3SrNb2O9", "space_group": "P6_3/mmc", "property": "spin–orbit splittings at the band edges", "method": {"name": "r²SCAN with spin–orbit coupling", "program": "dft", "known_error": "In our tests on 11 semiconductors with no atom heavier than tellurium, r²SCAN's split-off energies were typically 5% under the measured ones (in Carrier and Wei, arXiv:cond-mat/0403409), while its gaps are usually too narrow, and its spin splittings have had only one test against measurement (Sakano et al., arXiv:1205.3005)."}, "notes": ["The bands, and so the gap, were made self-consistent with spin–orbit coupling, with no atom moved.", "The crystal has an inversion, which with time reversal keeps every level twofold, so no band's spins are split.", "The remaining notes are on the crystal's structure and ground state.", "A real form can lie above another if it is made at high pressure or temperature. DFT can also misrank two forms, as r²SCAN puts rutile above anatase, and hcp Co above bcc.", "In a wide-gap oxide of Ti, V, Nb, Ta, Mo or W, the gap in r²SCAN is typically 0 to 15% below the measured edge of absorption, by our tests."], "values": {"r²SCAN_gap_without_the_coupling_eV": 3.94, "r²SCAN_gap_with_the_coupling_eV": 3.93, "valence_top_at": "Γ", "conduction_bottom_at": "Γ", "valence_spin_splitting_meV": 0, "valence_spin_splitting_coefficient_α_eV_Å": 0, "conduction_spin_splitting_meV": 0, "conduction_spin_splitting_coefficient_α_eV_Å": 0}, "structure": {"cell": {"a": 6.022, "c": 15.871}, "sites": [["Ba", "2b", 0, 0, 0.25], ["Ba", "4f", "1/3", "2/3", 0.1257], ["Sr", "2a", 0, 0, 0], ["Nb", "4f", "1/3", "2/3", 0.6559], ["O", "6h", 0.5167, 0.0334, 0.25], ["O", "12k", 0.1728, 0.3456, 0.6026]], "relaxed_in": "r²SCAN", "starting_structure": "a calculated one from the Materials Project"}, "ground_state": {"method": "r²SCAN", "program": "dft", "energy_above_hull_meV_per_atom": 13, "magnetic_order": "none"}, "notes_on_the_results": {"notes": ["Without the coupling, the conduction edge at Γ has three levels within 131 meV. With it, the second pair of levels there lies 130 meV higher than the first, and the third 176 meV higher. The closest fit to one threefold level has a split-off energy of 88 meV. That doesn't count as a value, since without the coupling another level lies only 64 meV beyond them, and may be among those pairs.", "Without the coupling, the valence edge isn't a threefold level that lies clear of the other bands, so it gets no split-off energy.", "The remaining notes are on the crystal's structure and ground state.", "The crystal lies 13 meV per atom above another structure of this formula, a measured one (COD 2020161) in space group P6_3/m."]}, "run_times": {"this_property": ["r²SCAN+SOC single point with band energies (30 atoms, 32 k-points, with a search for the band edges over many further k-points): 24 s on 16 vCPUs (AMD EPYC)."]}}